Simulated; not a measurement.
{"subject": "A step of wet etching: the Ti–O bond of Ti(OH)₃–OTi(OH)₃, attacked in water by OH⁻, with 6 further water molecules", "context": "The cluster is a free molecule that stands for one site of TiO₂, with no lattice to hold it. A metal starts with at most four neighbours here, fewer than it has in many solids, and so may react far more easily than its film. Its levels include its uptake of water, which is taken to be fast, so they aren't like for like with a nonmetal's. It can take up only the case's own few waters, which it shares with any second metal, so it may still have too few. The etchant is met in TMAH, KOH and ammonia baths. Clusters and etchants are crossed systematically, so this needn't be a workable etch, and one step's rate isn't a film's etch rate.", "cluster_smiles": "[OH][Ti]([OH])([OH])[O:2][Ti:1]([OH])([OH])[OH]", "etchant_smiles": "[OH-:3]", "numbered_atoms": "1 is the centre, 2 leaves it, and 3 or an atom like it attacks. Protons on N, O, S and halogens are free to move, so the names are of the starting forms.", "total_charge": -1, "method": {"search": "A learned potential (OrbMol-v2), with a correction for the solvent that we fitted to DFT, searched at random for the complexes, intermediates and saddles, with protons passing directly or by way of the other molecules. It kept only paths on which the named etchant breaks the named bond, though a water may bind the centre too, and which leave the cluster's other bonds whole. So an attack by another of the molecules, on another bond or on a capping group may be faster. It also left out structures with a further bridge to a metal, which can be much lower. Most of that search ran on a quicker network that we taught to copy the potential, which then refined the lowest. A second search tried more of the waters on each metal, and other ways of sharing them and their protons, at the minima and saddles of the likelier paths, and a third did so again at those that then seemed to decide the barrier. DFT converged those that seemed clearly lower, and ωB97M-V chose among them. B3LYP-D4 binds each of a metal's ligands about 10 kJ/mol more weakly than ωB97M-V. That, and its liking for H₃O⁺, were then allowed for in choosing those forms, the paths and the side wells. All structures are closed shells, so no path by way of radicals, or of the solid's own electrons and holes, was searched.", "structures_and_vibrations": "B3LYP-D4 in PySCF, in a C-PCM continuum of water with SMD's radii (but at least 2 Å for metals), then converged the lowest candidates, followed each saddle downhill to both its ends by relaxations in short steps, and gave the vibrations, by differences of its forces. Its basis is def2-SVP on H to F, and def2-TZVP on heavier atoms without the main groups' f functions, with diffuse functions on N, chalcogens and halogens. Every structure, vibration and energy here is from DFT or beyond. ", "energies": "Final energies are single points by PySCF, in the def2-TZVPD basis with density fitting, in SMD's continuum of water at 25 °C, with SMD18's radii for Br and I and at least 2 Å for each metal. Elements past Kr have def2's scalar-relativistic core potentials, and there is no other relativity, no spin–orbit coupling and no counterpoise correction. The second continuum is C-PCM, with 1.2 times the van der Waals radii (1.32 Å for H, and at least 2.4 Å for metals) and no surface tensions. The values in a vacuum are on the same structures. There most ions with two or more negative charges don't bind their last electrons, which only the basis holds in. CCSD(T) is a composite estimate of its basis limit in a vacuum, with ωB97M-V's solvation energy added: Hartree–Fock in quadruple zeta, MP2's correlation extrapolated from triple and quadruple zeta (both by PySCF), and Psi4's DLPNO-CCSD(T) less its local MP2 in triple zeta, with its normal cut-offs, but for a tight one on pairs and looser ones on triples. The bases are jun-cc-pV(n+d)Z for H, B to F and Al to Cl, cc-pwCVnZ for the d block, and aug-cc-pwCVnZ less its highest diffuse shell for the heavier p block, with core potentials from Cu on. The d block's outer cores and the heavier p block's d shells are correlated, and other cores are frozen. On 14 small reactions of ours, the local approximation was 0.014 eV (0.6% of their mean size) from canonical CCSD(T) on average, and at most 0.04 eV (3%), and bound every complex a little too weakly.", "charges_and_bond_orders": "Charges, Wiberg's bond orders (both in intrinsic atomic orbitals) and frontier levels are ωB97M-V's in SMD. Atoms are numbered by their lines in that point's own structure, and angles are in degrees.", "free_energies": "A free energy adds to each method's energy the zero-point and thermal terms of a rigid rotor and harmonic oscillator, with Grimme's free-rotor entropy for soft modes, at 1 mol/L. Each state is the lowest arrangement that was found for it, with no symmetry number or entropy of conformers, so values are for one bond. Changes of conformer and of hydrogen bonds, the moves of protons away from an intermediate's centre or within the reactants' and products' complexes, and a metal's uptake of water are all taken to be fast.", "barriers_and_rates": "The barrier is the largest rise in free energy along the path, from the separate reactants, their complex, or any intermediate that is reached before that rise's top. B3LYP-D4, with estimated thermal terms, judges which minima off the path are so reached. But where such a minimum seemed deep enough to raise the barrier, and its way in lay within about 30 kJ/mol of that top, ωB97M-V at 25 °C settles it for all methods. Every method's barrier is along the path that is lowest by ωB97M-V, which needn't be its own lowest. Rates are Eyring's, with no tunnelling or recrossing. The continuum is that of pure water at 25 °C at every temperature, which is a rough stand-in for a hot or concentrated bath, and its own entropy is counted in the energy. Bringing molecules together costs a gas's entropy here, so a barrier from the separate reactants probably grows too fast with temperature, by roughly 15 kJ/mol in 100 K, and these rates give no reliable activation energy."}, "known_errors": "These calculations missed their check against measurements, in every method. On 31 measured rates of molecules in water, ωB97M-V's barriers are 13 kJ/mol (17%) off on average, which is over a hundredfold in rate. It orders 49 of 53 clearly different pairs of molecules' rates rightly, but its differences are about as far off as the measured ones are large. Against 19 etch rates of Si, Ge and their compounds, each taken as one site's barrier, it's 27 kJ/mol (30%) off, and orders only 16 of 21 clear pairs rightly, so it doesn't predict selectivities. Its 22 activation energies are 30 kJ/mol (51%) too low on average. No molecule tested an oxidation, fluoride's attack on Si, or any bond of Si or Ge but Si–O, and nothing tested HfO₂, ZrO₂, a low-k film or any III–V compound but AlN. For metals, ωB97M-V's barriers are 15 kJ/mol (29%) too low on average for eight exchanges on dissolved Al and Ga. Against nine etch rates of metals' oxides they are 44 (54%) too low, and order only 8 of 14 clear pairs rightly. Water's own path also runs in such a bath, so a barrier above water's doesn't mean that this etchant slows the step. In our own tests, three new searches in place of the one, with an earlier and less thorough way of following them up, moved 102 barriers by 4 kJ/mol (6%) on average, 13 of them by over 10, and by at most 26. Converging and vibrating the structures again in a triple-zeta basis on every atom moved 21 smaller cases' barriers by 1.2 kJ/mol (1.4%) on average, and by at most 4. The forces leave out the grid's response. Adding it, on a finer grid, moved 34 structures' free energies by 0.3 kJ/mol on average (0.4% of a typical barrier), and by at most 3.", "separate_reactants": {"about": "The zero of every level is the cluster alone at 1 mol/L, and the etchant together with its waters at 1 mol/L, each in the continuum. Its metal has taken up no more water there, so the other levels include any that it then binds. The etchant's waters are arranged as in a further search, for forms with fewer hydrogen bonds, whose softer vibrations lower the free energy. ", "cluster": {"centre": "Ti6", "centre's_charge": 1.53, "centre's_neighbours": [{"atoms": "Ti6–O5", "group": "O(Ti), which leaves", "length_ang": 1.803, "bond_order": 0.99, "charge": -0.75, "hydrogen_bonds_accepted": 0}, {"atoms": "Ti6–O7", "group": "OH", "length_ang": 1.813, "bond_order": 0.99, "charge": -0.79, "hydrogen_bonds_accepted": 0, "angle_from_the_leaving_atom": 113}, {"atoms": "Ti6–O8", "group": "OH", "length_ang": 1.843, "bond_order": 0.87, "charge": -0.8, "hydrogen_bonds_accepted": 1, "angle_from_the_leaving_atom": 102}, {"atoms": "Ti6–O9", "group": "OH", "length_ang": 1.822, "bond_order": 0.96, "charge": -0.8, "hydrogen_bonds_accepted": 0, "angle_from_the_leaving_atom": 112}], "highest_filled_eV": -11.124, "lowest_empty_eV": 0.459}, "etchant_with_its_waters": {"molecules": "OH⁻ + 6 H₂O", "highest_filled_eV": -10.06}}, "mechanism": "hydrolysis, in which the metal's uptake of water isn't counted as a step of its own", "lowest_path_found": [{"point": "the reactants' complex", "molecules": "Ti₂H₅O₇⁻ + 7 H₂O", "free_energy_at_25_C_kJ_per_mol": {"ωB97M-V": -39.8, "PBE0-D3(BJ)": -48.8, "r²SCAN-D4": -46.7, "LC-ωPBE-D3(BJ)": -38.5, "ωB97M-V in C-PCM": -51.3}, "energy_without_thermal_terms_by_ωB97M-V_kJ_per_mol": -145.6, "centre": "Ti6", "centre's_charge": 1.42, "centre's_neighbours": [{"atoms": "Ti6–O5", "group": "O(Ti), which leaves", "length_ang": 1.885, "bond_order": 0.72, "charge": -0.8, "hydrogen_bonds_accepted": 1}, {"atoms": "Ti6–O7", "group": "OH", "length_ang": 1.877, "bond_order": 0.79, "charge": -0.83, "hydrogen_bonds_accepted": 1, "angle_from_the_leaving_atom": 109}, {"atoms": "Ti6–O8", "group": "OH", "length_ang": 1.897, "bond_order": 0.72, "charge": -0.83, "hydrogen_bonds_accepted": 2, "angle_from_the_leaving_atom": 108}, {"atoms": "Ti6–O9", "group": "O", "length_ang": 1.678, "bond_order": 1.69, "charge": -0.76, "hydrogen_bonds_accepted": 1, "angle_from_the_leaving_atom": 111}]}, {"point": "saddle 1", "what": "Between the two ends of its descents, Ti6–O5 breaks.", "unstable_mode_per_cm": "64i", "that_mode_mostly_changes": ["O5–Ti6"], "free_energy_at_25_C_kJ_per_mol": {"ωB97M-V": -3.2, "PBE0-D3(BJ)": -4.8, "r²SCAN-D4": -8.3, "LC-ωPBE-D3(BJ)": 0.0, "ωB97M-V in C-PCM": -15.6}, "energy_without_thermal_terms_by_ωB97M-V_kJ_per_mol": -110.1, "centre": "Ti6", "centre's_charge": 1.5, "centre's_neighbours": [{"atoms": "Ti6–O5", "group": "OH(Ti), which leaves", "length_ang": 2.778, "bond_order": 0.1, "charge": -0.82, "hydrogen_bonds_accepted": 1}, {"atoms": "Ti6–O7", "group": "OH", "length_ang": 1.836, "bond_order": 0.88, "charge": -0.81, "hydrogen_bonds_accepted": 1, "angle_from_the_leaving_atom": 80}, {"atoms": "Ti6–O8", "group": "OH", "length_ang": 1.841, "bond_order": 0.95, "charge": -0.8, "hydrogen_bonds_accepted": 0, "angle_from_the_leaving_atom": 178}, {"atoms": "Ti6–O9", "group": "OH", "length_ang": 1.834, "bond_order": 0.91, "charge": -0.8, "hydrogen_bonds_accepted": 1, "angle_from_the_leaving_atom": 77}, {"atoms": "Ti6–O15", "group": "OH", "length_ang": 1.808, "bond_order": 1.02, "charge": -0.8, "hydrogen_bonds_accepted": 0, "angle_from_the_leaving_atom": 78}]}, {"point": "the products' complex", "molecules": "TiH₃O₄⁻ + TiH₄O₄ + 6 H₂O", "free_energy_at_25_C_kJ_per_mol": {"ωB97M-V": -13.7, "PBE0-D3(BJ)": -22.2, "r²SCAN-D4": -21.6, "LC-ωPBE-D3(BJ)": -13.3, "ωB97M-V in C-PCM": -24.7}, "energy_without_thermal_terms_by_ωB97M-V_kJ_per_mol": -117.5, "centre": "Ti6", "centre's_charge": 1.52, "centre's_neighbours": [{"atoms": "Ti6–O5", "group": "OH(Ti), which leaves", "length_ang": 4.019, "bond_order": 0, "charge": -0.84, "hydrogen_bonds_accepted": 1}, {"atoms": "Ti6–O7", "group": "OH", "length_ang": 1.819, "bond_order": 0.95, "charge": -0.8, "hydrogen_bonds_accepted": 1}, {"atoms": "Ti6–O8", "group": "OH", "length_ang": 1.84, "bond_order": 0.93, "charge": -0.82, "hydrogen_bonds_accepted": 0}, {"atoms": "Ti6–O9", "group": "OH", "length_ang": 1.829, "bond_order": 0.92, "charge": -0.81, "hydrogen_bonds_accepted": 1}, {"atoms": "Ti6–O15", "group": "OH", "length_ang": 1.796, "bond_order": 1.05, "charge": -0.8, "hydrogen_bonds_accepted": 0}]}], "barrier": {"at_25_C_kJ_per_mol": {"ωB97M-V": 36.6, "PBE0-D3(BJ)": 44.0, "r²SCAN-D4": 38.4, "LC-ωPBE-D3(BJ)": 38.6, "ωB97M-V in C-PCM": 35.7}, "range_over_the_methods_kJ_per_mol": 8.3, "that_range_as_percent_of_ωB97M-V's_barrier": 23, "by_ωB97M-V_it_runs": "from the reactants' complex to saddle 1", "its_parts_by_ωB97M-V_kJ_per_mol": {"energy_in_a_vacuum": 39.1, "the_continuum": -3.6, "zero_point_energy": -2.9, "thermal_enthalpy": -2.3, "minus_T_times_entropy": 6.3}, "the_same_rise_by_the_structures'_B3LYP-D4_kJ_per_mol": 44.9}, "rates": [{"celsius": 25, "barrier_by_ωB97M-V_kJ_per_mol": 36.6, "log10_of_the_rate_per_second_with_1_mol_per_L_of_etchant": {"ωB97M-V": 6.4, "PBE0-D3(BJ)": 5.1, "r²SCAN-D4": 6.1, "LC-ωPBE-D3(BJ)": 6.0, "ωB97M-V in C-PCM": 6.5}}, {"celsius": 80, "barrier_by_ωB97M-V_kJ_per_mol": 37.5, "log10_of_the_rate_per_second_with_1_mol_per_L_of_etchant": {"ωB97M-V": 7.3, "PBE0-D3(BJ)": 6.2, "r²SCAN-D4": 7.1, "LC-ωPBE-D3(BJ)": 7.0, "ωB97M-V in C-PCM": 7.5}}], "net_reaction": {"about": "That bond's reaction with the neutral reagent, between separate molecules in the continuum with no explicit water, each at 1 mol/L but for water, which is pure. Against eight measured equilibria, ωB97M-V's net reactions are 28 kJ/mol (109%) too favourable for the four in which HF replaces a borate's OH, and 6 (47%) off on average for the rest.", "smiles": "O + [OH][Ti]([OH])([OH])[O][Ti]([OH])([OH])[OH] >> [OH][Ti]([OH])([OH])[OH] + [OH][Ti]([OH])([OH])[OH]", "free_energy_at_25_C_kJ_per_mol": {"ωB97M-V": 10.6, "PBE0-D3(BJ)": 14.3, "r²SCAN-D4": 14.1, "LC-ωPBE-D3(BJ)": 12.0, "CCSD(T)": 25.3, "ωB97M-V in C-PCM": 9.7}, "energy_without_thermal_terms_by_ωB97M-V_kJ_per_mol": 41.7}, "starts_in_the_search": 11098, "series": ["M(OH)₃–OM(OH)₃, in which what changes is the element M", "Ti(OH)₃–OTi(OH)₃ with each etchant"], "structures_ang": {"the separate cluster": ["O -1.790 0.089 1.139", "Ti -1.067 1.429 0.166", "O -0.587 2.858 1.194", "O -2.197 2.038 -1.131", "O 0.405 0.627 -0.563", "Ti 1.207 -0.985 -0.468", "O 2.856 -0.917 0.282", "O 0.030 -1.947 0.574", "O 1.415 -1.752 -2.107", "H -1.312 -0.775 1.121", "H -0.229 2.789 2.094", "H -2.827 1.477 -1.610", "H 3.134 -0.312 0.989", "H 0.258 -2.747 1.076", "H 0.703 -1.872 -2.757"], "the reactants' complex": ["O -1.713 1.717 -1.640", "Ti -0.308 0.692 -2.307", "O -0.841 -0.277 -3.730", "O 1.040 1.776 -2.873", "O 0.224 -0.321 -0.923", "Ti -0.170 -1.910 0.010", "O 1.412 -2.583 0.762", "O -1.393 -1.475 1.394", "O -0.850 -3.052 -1.014", "O -1.620 -2.827 -3.549", "O 2.526 -0.741 2.471", "O 2.364 3.250 -1.000", "O -2.414 1.108 0.967", "O -0.025 -0.530 3.644", "O 1.646 1.387 0.841", "O -0.370 2.040 2.582", "H -2.412 2.081 -2.206", "H -1.168 -1.222 -3.703", "H 1.561 2.343 -2.245", "H 1.776 -3.453 0.544", "H -2.171 -2.032 1.550", "H -1.371 -2.967 -2.592", "H -2.583 -2.929 -3.580", "H 2.356 0.059 1.925", "H 2.235 -1.478 1.883", "H 3.329 3.241 -1.090", "H 2.166 2.621 -0.258", "H -2.201 1.330 0.031", "H -2.099 0.183 1.084", "H 0.907 -0.639 3.344", "H -0.552 -0.917 2.908", "H 0.935 1.706 1.455", "H 1.175 0.782 0.226", "H -1.140 1.831 1.997", "H -0.250 1.205 3.092"], "saddle 1": ["O 1.624 -1.487 -0.734", "Ti 0.554 -1.640 0.841", "O 1.525 -1.880 2.189", "O -0.692 -3.031 0.651", "O -0.331 0.015 0.943", "Ti -0.406 1.791 -1.192", "O 0.075 0.252 -2.070", "O -0.493 3.018 -2.562", "O 0.903 2.483 -0.110", "O 3.130 0.367 2.493", "O -2.027 -1.226 -3.023", "O -3.013 -2.404 -0.704", "O 3.178 0.811 -0.273", "O 0.907 1.912 2.558", "O -2.116 1.854 -0.610", "O -3.060 -0.164 0.924", "H 2.213 -2.183 -1.061", "H 3.274 0.554 1.535", "H -0.719 -3.796 1.245", "H 0.704 -0.417 -1.692", "H 0.306 3.241 -3.067", "H 0.883 2.426 0.877", "H 2.624 -0.481 2.477", "H -1.278 -0.664 -2.704", "H -2.666 -0.600 -3.394", "H -2.690 -2.009 -1.548", "H -2.194 -2.708 -0.245", "H -0.051 0.642 1.643", "H 2.452 1.472 -0.286", "H 0.763 2.451 3.349", "H 1.763 1.423 2.685", "H -2.583 1.141 -0.096", "H 2.713 -0.030 -0.487", "H -3.181 -0.950 0.336", "H -2.091 -0.183 1.111"], "the products' complex": ["O 1.603 -2.749 1.421", "Ti 0.209 -2.044 0.377", "O -0.832 -3.248 -0.161", "O 0.968 -1.140 -1.129", "O -0.778 -0.820 1.396", "Ti -0.255 2.620 -0.617", "O -0.250 1.177 -1.725", "O -0.092 4.141 -1.639", "O 1.177 2.488 0.514", "O 3.119 -0.579 2.178", "O 3.033 0.551 -0.367", "O -2.260 -2.730 -2.407", "O -2.766 -0.022 -2.144", "O 0.951 0.939 2.716", "O -1.767 2.632 0.353", "O -3.085 0.335 0.583", "H 1.698 -3.686 1.648", "H 3.216 -0.179 1.280", "H 1.003 -1.600 -1.982", "H 0.216 0.323 -1.496", "H -0.559 4.966 -1.430", "H 1.078 2.016 1.384", "H 2.670 -1.438 1.998", "H 2.380 -0.098 -0.717", "H 2.471 1.320 -0.127", "H -1.722 -2.954 -1.602", "H -1.684 -2.938 -3.158", "H -0.250 -0.167 1.912", "H -2.561 -0.978 -2.277", "H 0.890 1.250 3.631", "H 1.780 0.388 2.655", "H -2.333 1.810 0.484", "H -1.891 0.421 -2.085", "H -3.089 0.142 -0.386", "H -2.286 -0.149 0.918"]}, "run_times": ["search by a learned potential (OrbMol-v2) plus a model of solvation (35 atoms): 944 s on 32 vCPUs (AMD EPYC).", "convergence of saddles, with the descents to their ends, by B3LYP-D4 in C-PCM water, in PySCF (35 atoms): 1,213 s on 16 vCPUs (AMD EPYC).", "relaxation of the lowest candidates by B3LYP-D4 in C-PCM water, in PySCF, 3 runs (35 atoms): 263 to 1,288 s each on 16 vCPUs (AMD EPYC).", "search by a learned potential (OrbMol-v2) plus a model of solvation, 5 runs (15 to 35 atoms): 144 to 1,743 s each on 16 vCPUs (AMD EPYC, Intel Xeon).", "vibrations by B3LYP-D4 in C-PCM water, in PySCF, 3 runs (35 atoms): 1,708 to 2,343 s each on 32 vCPUs (AMD EPYC, Intel Xeon).", "def2-TZVPD single points in PySCF, in four functionals in SMD water, and in ωB97M-V also in C-PCM and a vacuum, 4 runs (35 atoms): 1,934 to 2,261 s each on 8 vCPUs (AMD EPYC, Intel Xeon).", "relaxation of the lowest candidates by B3LYP-D4 in C-PCM water, in PySCF (15 atoms): 377 s on 8 vCPUs (Intel Xeon).", "vibrations by B3LYP-D4 in C-PCM water, in PySCF, 2 runs (15 to 20 atoms): 313 to 323 s each on 16 vCPUs (AMD EPYC).", "relaxation of the lowest candidates by B3LYP-D4 in C-PCM water, in PySCF, 3 runs (3 to 20 atoms): 17 to 267 s each on 4 vCPUs (AMD EPYC).", "search by a learned potential (OrbMol-v2) plus a model of solvation, 2 runs (3 to 9 atoms): 10 to 205 s each on 4 vCPUs (AMD EPYC, Intel Xeon).", "vibrations by B3LYP-D4 in C-PCM water, in PySCF, 2 runs (3 to 9 atoms): 7 to 149 s each on 4 vCPUs (AMD EPYC).", "def2-TZVPD single points in PySCF, in four functionals in SMD water, and in ωB97M-V also in C-PCM and a vacuum, 4 runs (3 to 20 atoms): 18 to 500 s each on 4 vCPUs (AMD EPYC)."]}